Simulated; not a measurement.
{"film": "amorphous InGaZnO₄", "defect": "two H in an oxygen vacancy", "method": "Plane-wave PAW DFT in VASP 6.6.1, with the potentials In_d, Ga_d_GW, Zn, O and H, at 450 eV, in a periodic amorphous cell of about 72 metal atoms, made self-consistent at the one k-point (¼, ¼, ¼). Each run begins with a rough one in PBEsol, which in a charged cell gives a BRMIX warning, as it starts from neutral atoms. Every run is a single point at a structure that r²SCAN relaxed in our DFT code, in a cell that a learned potential had quenched. A defect's structure is a minimum from a search about one site. It needn't be the lowest there, nor its charge the stable one. The cell has one defect for about 100 O, and a uniform background cancels any charge. Its O are matched to the perfect film's by the least movement, which also names any vacant site, and a distance from the defect is from the nearest of that site and its H. r²SCAN and LAK are meta-GGAs, and HSE06 is a screened hybrid. A shift is a core electron's binding energy, as XPS sees it, less its element's mean in the perfect cell. An initial-state shift has no hole, and is that of the depth of r²SCAN's 1s level, for the metals too. A shift with the hole comes from the cost in total energy of taking an electron from one atom's O 1s, In 3d, Ga 2p or Zn 2p shell and out of the cell, while the valence electrons relax, without spin, and the atoms and the other core electrons are held. That cost less the 1s level's depth is set against its mean over eight O, or two atoms of that metal, drawn at random from the perfect cell, and the difference is added to the initial-state shift. A defect's cell is aligned with the perfect one on the levels of the half of the atoms that lie furthest from the defect. The atoms described are any hydroxyl's O, the nearest metal to any H on metal and, where electrons are trapped, the nearby metal or pair of metals whose spheres gain most s electrons in r²SCAN. Beside an H, those must also match the metals that hold the electrons in our DFT code. If that leaves no O or no metal, the most changed one is added, which is that within 4 Å whose 1s level the defect moves most, up or down. In, Ga and Zn count as bonded to O within 2.65, 2.35 and 2.5 Å, and to H within 2.45, 2.2 and 2.25, and H to O within 1.3.", "film's_making": "The film is modelled by 8 cubic, periodic and stoichiometric cells of 168 atoms, with no surface and no hydrogen of their own. A learned potential cooled each from a melt, at 10 K/ps from 1,900 to 700 K, at no pressure. r²SCAN relaxed the cells to zero pressure, though a cube keeps a shear stress of about 1 GPa, and aged them: it put a vacancy (neutral, and +2) or a proton at each O, or a hydride beside each metal atom, relaxed, undid that and relaxed again, and kept any form that was over 0.04 eV lower with no O–O or metal–metal bond. A wider search can still find lower ones. A sputtered or ALD film isn't made so, and its structure may differ.", "known_errors": "An initial-state shift can have the wrong sign beside a defect: in our first 450 or so defects, r²SCAN's hole added 0.4 to 1.0 eV at a hydroxyl, and took 0.3 to 1.0 eV from a metal with trapped electrons, 0.2 ± 0.1 from a hydride's metal and 0.1 ± 0.2 from an O beside a vacancy. Beside a charged defect that was alone, with no free carriers, the shifts would be roughly 0.2 eV higher for each positive charge and lower for each negative one, which can be 100% of them, and that isn't added. The few drawn atoms leave the zero of the shifts with a hole unsure by about 0.04 eV, or 8% of a shift of 0.5 eV. In five defects' cells, a cutoff of 600 eV or four k-points moved r²SCAN's shifts by at most 0.01 eV, or 2% of their mean size. Between gases, such shifts were within about 5% of those of PySCF with all electrons, though each metal had only two or three gases. No larger cell was tried, and no second code has repeated a film.", "lab_check": "Against hydroxyls' measured O 1s shifts in eight crystalline hydroxides and oxyhydroxides, r²SCAN's were 14% (0.16 eV) off on average, mostly too small, which passes our bar of 25%. LAK's and HSE06's were 12% off. In amorphous InGaZnO₄, ZnGa₂O₄ and ZnAl₂O₄, seven separations of O 1s from a metal's line, less the same in that metal's own oxide, were 92% (0.23 eV) off in r²SCAN, which misses that bar, though the sources themselves scatter by 0.1 to 0.3 eV. The shifts of metal–metal bonds in GaSe and InSe had the right sign and were 33% too small, but are too few for a test. No shift at a vacancy or a hydride was checked.", "series": "XPS shifts: pairs of H in oxygen vacancies in amorphous InGaZnO₄", "cell": {"name": "cell 7, site 140", "atoms_with_no_defect": "In24 Ga24 Zn24 O96", "side_Å": 12.85, "film's_density_g/cm³": 5.84}, "charge": "+2", "hydrogen_is": "one H on metal and a hydroxyl", "metals_about_the_vacant_site_in_the_perfect_film": "In2Ga", "atoms_within_4_Å_of_the_defect_or_described_below,_by_their_numbers_in_this_cell,_xyz_in_Å": "the vacant site: -0.19 -0.01 -0.12; H 167: 0.00 0.00 0.00; H 168: -1.12 2.04 2.15; O 85: -1.16 2.99 2.39; Ga 27: 1.47 -0.52 0.43; In 19: -1.44 -1.26 1.09; O 122: -2.20 2.11 0.05; O 139: -1.19 -0.32 2.91; Ga 40: -2.34 3.83 0.90; Zn 70: -2.71 3.09 3.82; O 143: 0.78 -1.94 1.52; In 21: 0.96 3.55 2.49; O 153: 1.15 2.83 0.58; O 150: -1.93 -2.26 -0.68; O 102: 2.51 0.60 1.45; O 166: 2.66 -0.99 -0.89; O 147: -3.80 1.63 3.36; In 13: -1.34 2.14 -1.90; O 76: 0.72 2.25 -2.14; O 113: 1.39 2.46 4.17; O 128: -3.56 4.22 2.33; O 72: -1.58 0.45 -3.07; In 23: -3.23 -0.30 3.47; Ga 33: -3.73 1.01 0.06; O 158: 0.34 -2.11 -2.93; O 94: -1.11 5.19 0.46; O 165: -3.56 -0.45 1.24; O 99: -0.83 1.59 5.78; O 130: -1.77 4.12 5.13; Ga 32: -0.24 -0.58 -3.79; Ga 45: 2.98 2.26 0.55; Zn 57: 0.37 -1.31 3.63; O 146: -3.84 0.05 -1.51", "atoms": [{"line": "O 1s of atom 85", "is": "a hydroxyl's O", "neighbours_(and_how_many_O_each_metal_has)": "Ga at 2.08 Å (5 O), Zn at 2.11 Å (4 O), In at 2.19 Å (5 O); H at 0.973 Å", "from_the_defect_Å": 0.97, "in_the_perfect_film": "Ga at 1.89 Å (5 O), Zn at 1.91 Å (4 O), In at 2.02 Å (5 O)", "moved_from_there_Å": 0.34, "initial-state_shift_in_r²SCAN_eV": 0.94, "of_which_the_change_from_the_perfect_film_eV": 1.97, "shift_with_the_hole_eV": {"r²SCAN": 1.61, "LAK": 1.73, "HSE06": 1.63}}, {"line": "Ga 2p of atom 27", "is": "the nearest metal to an H on metal", "neighbours": "O at 1.83, 1.84 and 1.92 Å; H at 1.62 Å; nearest metal In at 3.08 Å", "from_the_defect_Å": 1.62, "in_the_perfect_film": "O at 1.82, 1.83, 1.85 and 1.91 Å; nearest metal In at 3.09 Å", "moved_from_there_Å": 0.02, "initial-state_shift_in_r²SCAN_eV": 0.46, "of_which_the_change_from_the_perfect_film_eV": 0.48, "shift_with_the_hole_eV": {"r²SCAN": 0.35, "LAK": 0.35, "HSE06": 0.34}}], "other_atoms_within_4_Å": {"columns": "the atom (and its neighbours), its distance from the defect in Å, its initial-state shift in r²SCAN, and the change in that from the perfect film, in eV", "rows": ["In 19 (5 O and 1 H, was 6 O) 2.14 0.15 0.65", "O 122 (InGa2) 2.37 0.44 0.44", "O 139 (In2Zn) 2.48 -0.12 0.50", "Ga 40 (5 O) 2.50 0.23 0.54", "Zn 70 (4 O) 2.53 0.06 0.54", "O 143 (InGa2Zn) 2.58 0.75 0.20", "In 21 (5 O) 2.59 0.19 0.52", "O 153 (In2Ga) 2.87 -0.22 0.09", "O 150 (InGa2) 2.90 0.17 0.42", "O 102 (InGa2) 2.96 0.11 0.11", "O 166 (In2Ga) 2.97 0.18 0.07", "O 147 (InZn2) 2.97 -0.56 0.18", "In 13 (5 O, was 4 O) 3.03 0.10 0.25", "O 76 (In3) 3.17 -0.47 0.05", "O 113 (In2GaZn) 3.25 0.15 -0.01", "O 128 (InGaZn2) 3.28 0.18 0.40", "O 72 (InGaZn) 3.30 -0.53 0.01", "In 23 (5 O) 3.42 -0.07 0.20", "Ga 33 (4 O) 3.50 0.24 0.17", "O 158 (InGaZn) 3.55 -0.23 0.01", "O 94 (InGa2) 3.57 0.11 0.34", "O 165 (In2GaZn) 3.60 0.50 0.12", "O 99 (Ga3) 3.66 0.73 -0.01", "O 130 (InGaZn2) 3.69 0.41 0.15", "Ga 32 (4 O) 3.72 -0.44 0.01", "Ga 45 (5 O) 3.78 0.16 0.11", "Zn 57 (5 O) 3.88 0.21 0.17", "O 146 (Ga2Zn) 3.91 -0.14 0.10"]}, "initial-state_shifts_in_r²SCAN_of_the_cell's_94_O_other_than_a_hydroxyl's": {"mean_change_from_the_perfect_film_of_the_18_within_4_Å_eV": 0.18, "greatest_eV": {"here": 0.85, "at_the_same_sites_in_the_perfect_film": 0.81}, "number_over_+0.8_eV": {"here": 1, "at_the_same_sites_in_the_perfect_film": 1}}, "rough_addition_to_the_shifts_beside_the_defect_if_it_were_alone,_with_no_background_or_free_carriers,_as_a_point_charge_in_the_film's_calculated_static_permittivity_eV": 0.4, "mean_seconds_for_one_hole_on_16_vCPUs,_with_the_last_two_starting_from_r²SCAN's_orbitals": {"the start in PBEsol": 270, "r²SCAN": 488, "LAK": 560, "HSE06": 2914}, "run_times": ["r²SCAN ground state, with core levels and field gradients, in VASP, 2 runs (168 to 169 atoms): 540 to 541 s each on 16 vCPUs (AMD EPYC, Intel Xeon).", "single points with a core hole in r²SCAN, then LAK, then HSE06, in VASP, 2 runs (169 atoms): 3,698 to 4,769 s each on 16 vCPUs (AMD EPYC, Intel Xeon).", "LAK ground state, with core levels and field gradients, in VASP (169 atoms): 1,299 s on 16 vCPUs (AMD EPYC).", "HSE06 ground state, with core levels and field gradients, in VASP (169 atoms): 3,301 s on 16 vCPUs (AMD EPYC)."]}